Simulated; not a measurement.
{"material": "YRu3B2", "space_group": "P6/mmm (191)", "method": "Plane-wave PAW DFT in our DFT code, on a perfect, fully ordered crystal, which may really be disordered, or stable only at another pressure or temperature. The main method, r²SCAN, relaxed it at 0 K within its space group, and searched its primitive cell for a lower electronic or magnetic state. Its Fermi surface is in r²SCAN, PBEsol, LAK (the meta-GGA of Lebeda, Aschebrock and Kümmel), HSE06 and r²SCAN with spin–orbit coupling, all from that structure and any moments, with no further search. Spin–orbit coupling is left out unless it's named. The interpolated bands were cut into sheets at a row of energies, for a thermal mean at 295 K, and Chambers's formula was summed over the electrons' semiclassical orbits on them, without magnetic breakdown. Except in any section on phonons, the scattering isn't calculated. Every state is assumed to have either the same mean free path λ or the same relaxation time, whose size then cancels from the weak-field Hall coefficient. In r²SCAN, PBEsol, LAK, HSE06 and r²SCAN with spin–orbit coupling the sheets are the program's coarser ones, since the run with the usual ones failed. The Hall tensors for assumed scattering in r²SCAN, PBEsol, LAK, HSE06 and r²SCAN with spin–orbit coupling, at 295 K, and any bands' parts of them, come instead from further runs, in which our own code summed the weak-field limit of Chambers's formula over the sheets' triangles, with no orbits. Those sheets were cut at the usual accuracy.", "definitions": "The Hall tensor R is that of E = (R B) × J, and is negative for electrons. Its mean is a third of its trace. The Hall density is 1/|eR|, from that mean, and counts the carriers only for a single round pocket. ρλ is the resistivity times an equal path, and its mean is that of the mean conductivity. The Hall mobility is the size of the mean R over the mean resistivity, so in an anisotropic metal it mixes directions. It's left out where the anisotropy is extreme, or puts it above the mobility for every choice of axes. The ballistic conductance is per area of the named plane. x lies along a, y in the plane of a and b, and z at right angles to both.", "tests": "Our tests, as shares of a Hall tensor's largest component (or of 0.5e-10 m³/C, if that is more), for assumed scattering: in the main method, finer meshes and sheets moved about 4,000 metals' tensors at 0 K by a median 0.3%, about one in 100 by over 10%, and the worst by 56%. Our own sum over the triangles stands in for the orbits where the usual sheets failed, where ρλ differs over tenfold between directions, or where the tensors at 0 and 295 K lie very far apart. In PBEsol, VASP with BoltzTraP2 repeated 131 cells of up to 8 atoms within a median 2.5% for equal paths and 5% for equal times, though a tenth were over about 20% off, and the worst 73%. The finer settings moved the mean transverse magnetoresistance at 100 T nm by a median 0.3% of itself and up to 20%, where it's over 0.001%. HSE06's k-mesh is twice as coarse as the others', and neither it nor the phonons' meshes were tested.", "lab_check": "Our Hall coefficients missed their lab check, which was fixed beforehand for equal paths. In 15 nonmagnetic compounds at room temperature, two of them silicides and none an aluminide, the main method's differed from the measured ones by a median 59%, with one sign wrong, and 5 of 14 elements' signs were wrong too. For equal times the compounds' differed by 57%, with no sign wrong. With the phonons' own scattering they differed by 39%, with no sign wrong, in the 14 that gave a value. Most of the measurements are of films or were read off figures, and three doubtful ones were left out. Other studies of three of our worst misses, which we looked for only afterwards, differ from those used by up to tenfold and lie nearer to ours, so these figures may overstate our errors up to twofold.", "series": ["Crystals in P6/mmm with 2 B, 3 Ru and 1 X in the primitive cell: Hall coefficients", "Crystals in P6/mmm with 2 B, 1 Y and 3 X in the primitive cell: Hall coefficients"], "doubts": ["Some of these results are doubtful; see the notes after them."], "with_the_phonons'_scattering": "Its phonons weren't calculated, so its stability is unchecked too.", "Hall_coefficient_at_295_K_for_assumed_scattering_1e-10_m3_C": {"r²SCAN": {"equal_mean_free_paths": {"field along a": 0.3, "field along c": 0.352, "mean": 0.317}, "equal_relaxation_times": {"field along a": 1.66, "field along c": 0.456, "mean": 1.26}}, "PBEsol": {"equal_mean_free_paths": {"field along a": 0.503, "field along c": 0.1, "mean": 0.368}, "equal_relaxation_times": {"field along a": 1.77, "field along c": 0.716, "mean": 1.42}}, "LAK": {"equal_mean_free_paths": {"field along a": 0.089, "field along c": 0.586, "mean": 0.255}, "equal_relaxation_times": {"field along a": 1.67, "field along c": 0.143, "mean": 1.16}}, "HSE06": {"equal_mean_free_paths": {"field along a": 0.982, "field along c": 2.02, "mean": 1.33}, "equal_relaxation_times": {"field along a": 1.45, "field along c": 2.29, "mean": 1.73}}, "r²SCAN with spin–orbit coupling": {"equal_mean_free_paths": {"field along a": 0.231, "field along c": 0.122, "mean": 0.195}, "equal_relaxation_times": {"field along a": 1.6, "field along c": -0.204, "mean": 0.999}}}, "its_mean_for_equal_paths": {"sign": "All 5 methods with a value have it positive, though they share that assumption.", "range_across_methods_1e-10_m3_C": 1.14, "as_percent_of_their_mean_size": 230.0}, "from_that_mean": {"r²SCAN": {"sign": "as of holes", "Hall_density_1e22_per_cm3": 19.7, "Hall_density_per_atom": 2.57, "Hall_mobility_for_each_nm_of_path_cm2_V_s": 0.285}, "PBEsol": {"sign": "as of holes", "Hall_density_1e22_per_cm3": 16.9, "Hall_density_per_atom": 2.21, "Hall_mobility_for_each_nm_of_path_cm2_V_s": 0.325}, "LAK": {"sign": "as of holes", "Hall_density_1e22_per_cm3": 24.5, "Hall_density_per_atom": 3.2, "Hall_mobility_for_each_nm_of_path_cm2_V_s": 0.229}, "HSE06": {"sign": "as of holes", "Hall_density_1e22_per_cm3": 4.71, "Hall_density_per_atom": 0.615, "Hall_mobility_for_each_nm_of_path_cm2_V_s": 1.26}, "r²SCAN with spin–orbit coupling": {"sign": "as of holes", "Hall_density_1e22_per_cm3": 32.1, "Hall_density_per_atom": 4.19, "Hall_mobility_for_each_nm_of_path_cm2_V_s": 0.169}}, "by_band_in_r²SCAN_for_equal_paths": {"about": "The bands near the Fermi level, upwards in energy, but for those with next to no part. Two that a screw axis sticks together on a face of the zone count as one.", "bands": [{"percent_of_the_conductivity": 0.0, "part_of_the_mean_Hall_coefficient_1e-10_m3_C": 0.011}, {"percent_of_the_conductivity": 31.4, "part_of_the_mean_Hall_coefficient_1e-10_m3_C": 1.83}, {"percent_of_the_conductivity": 42.9, "part_of_the_mean_Hall_coefficient_1e-10_m3_C": 0.312}, {"percent_of_the_conductivity": 25.7, "part_of_the_mean_Hall_coefficient_1e-10_m3_C": -1.84}]}, "magnetoresistance": {"about": "The rise of the resistivity in a field, in % and to no finer than 0.001, for equal paths. It depends only on the field times the path. A mean is over fields and currents along x, y and z. These values have no lab check.", "transverse_mean": {"r²SCAN": {"100 T nm": 1.8, "1000 T nm": 38.0}, "PBEsol": {"100 T nm": 1.9, "1000 T nm": 39.0}, "LAK": {"100 T nm": 1.6, "1000 T nm": 38.0}, "HSE06": {"100 T nm": 0.98, "1000 T nm": 30.0}, "r²SCAN with spin–orbit coupling": {"100 T nm": 1.6, "1000 T nm": 38.0}}, "longitudinal_mean": {"r²SCAN": {"100 T nm": 0.86, "1000 T nm": 16.0}, "PBEsol": {"100 T nm": 0.93, "1000 T nm": 16.0}, "LAK": {"100 T nm": 0.81, "1000 T nm": 16.0}, "HSE06": {"100 T nm": 0.43, "1000 T nm": 13.0}, "r²SCAN with spin–orbit coupling": {"100 T nm": 0.7, "1000 T nm": 15.0}}, "in_r²SCAN_at_100_T_nm": {"field along x": {"current along x": 0.97, "current along y": 1.7, "current along z": 2.3}, "field along y": {"current along x": 1.7, "current along y": 0.94, "current along z": 2.3}, "field along z": {"current along x": 1.3, "current along y": 1.3, "current along z": 0.68}}}, "Fermi_surface": {"r²SCAN": {"rho_lambda_1e-16_ohm_m2": {"along a": 13.0, "along c": 8.63, "mean": 11.1}, "mean_speed_1e5_m_s": 4.59, "ballistic_conductance_1e15_S_m2": {"(0001)": 0.771, "(10-10)": 0.591, "(11-20)": 0.591, "(10-11)": 0.741}}, "PBEsol": {"rho_lambda_1e-16_ohm_m2": {"along a": 13.2, "along c": 8.81, "mean": 11.3}, "mean_speed_1e5_m_s": 4.52, "ballistic_conductance_1e15_S_m2": {"(0001)": 0.749, "(10-10)": 0.578, "(11-20)": 0.576, "(10-11)": 0.727}}, "LAK": {"rho_lambda_1e-16_ohm_m2": {"along a": 13.0, "along c": 8.61, "mean": 11.1}, "mean_speed_1e5_m_s": 4.46, "ballistic_conductance_1e15_S_m2": {"(0001)": 0.78, "(10-10)": 0.592, "(11-20)": 0.594, "(10-11)": 0.741}}, "HSE06": {"rho_lambda_1e-16_ohm_m2": {"along a": 12.8, "along c": 7.74, "mean": 10.5}, "mean_speed_1e5_m_s": 4.95, "ballistic_conductance_1e15_S_m2": {"(0001)": 0.871, "(10-10)": 0.615, "(11-20)": 0.625, "(10-11)": 0.799}}, "r²SCAN with spin–orbit coupling": {"rho_lambda_1e-16_ohm_m2": {"along a": 13.4, "along c": 8.92, "mean": 11.5}, "mean_speed_1e5_m_s": 4.38, "ballistic_conductance_1e15_S_m2": {"(0001)": 0.751, "(10-10)": 0.572, "(11-20)": 0.572, "(10-11)": 0.716}}}, "at_0_K": {"Hall_coefficient_1e-10_m3_C": {"r²SCAN": {"equal_mean_free_paths": {"field along a": 0.074, "field along c": 0.031, "mean": 0.059}, "equal_relaxation_times": {"field along a": 1.56, "field along c": 0.429, "mean": 1.19}}}, "largest_change_of_a_component_with_finer_meshes_and_sheets_in_r²SCAN": {"equal_mean_free_paths": {"1e-10_m3_C": 0.006, "percent_of_the_largest_component": 7.9}, "equal_relaxation_times": {"1e-10_m3_C": 0.004, "percent_of_the_largest_component": 0.2}}}, "copper_calculated_likewise": {"Hall_coefficient_at_295_K_1e-10_m3_C": {"with_the_phonons'_scattering": {"r²SCAN": -0.399, "PBEsol": -0.389, "RPBE": -0.477}, "equal_mean_free_paths": {"r²SCAN": -0.357, "PBEsol": -0.358, "LAK": -0.35, "HSE06": -0.375}, "equal_relaxation_times": {"r²SCAN": -0.452, "PBEsol": -0.453, "LAK": -0.444, "HSE06": -0.472}}, "transverse_magnetoresistance_at_100_T_nm_percent": {"r²SCAN": 0.027, "PBEsol": 0.027, "LAK": 0.027, "HSE06": 0.028}}, "structure_in_r²SCAN": {"conventional_cell": {"lengths_A": [5.476, 5.476, 3.0203], "angles_deg": [90.0, 90.0, 120.0]}, "primitive_vectors_A": [[5.476, 0.0, 0.0], [-2.738, 4.7423, 0.0], [0.0, 0.0, 3.0203]], "fractional_sites": [["Y", 0.0, 0.0, 0.0], ["Ru", 0.5, 0.0, 0.5], ["Ru", 0.0, 0.5, 0.5], ["Ru", 0.5, 0.5, 0.5], ["B", 0.3333, 0.6667, 0.0], ["B", 0.6667, 0.3333, 0.0]]}, "notes_on_the_results": {"doubts": ["In HSE06 the program warned of a possible lower state, with a gap or unpaired spins, though true metals can get that warning too. None was searched for.", "In r²SCAN its bands' parts of the mean Hall coefficient for equal paths nearly cancel, so unequal scattering could change even its sign."]}, "run_times": ["r²SCAN relaxation of the crystal, with a search for lower electronic states, in our DFT code (6 atoms): 70 s on 32 vCPUs (Intel Xeon).", "r²SCAN Fermi sheets at 295 K, with their orbits in a magnetic field, in our DFT code, in which at least one calculation stopped for want of memory: 47 s on 16 vCPUs (AMD EPYC).", "r²SCAN Fermi sheets at 295 K, with their orbits in a magnetic field, in our DFT code (6 atoms): 122 s on 16 vCPUs (Intel Xeon).", "r²SCAN Fermi sheets at 0 K, with their orbits in a magnetic field, in our DFT code, 2 runs (6 atoms): 20 to 47 s each on 16 vCPUs (AMD EPYC, Intel Xeon).", "PBEsol Fermi sheets at 295 K, with their orbits in a magnetic field, in our DFT code, in which at least one calculation stopped for want of memory: 73 s on 16 vCPUs (Intel Xeon).", "PBEsol Fermi sheets at 295 K, with their orbits in a magnetic field, in our DFT code (6 atoms): 83 s on 16 vCPUs (Intel Xeon).", "LAK Fermi sheets at 295 K, with their orbits in a magnetic field, in our DFT code, in which at least one calculation stopped for want of memory: 65 s on 16 vCPUs (Intel Xeon).", "LAK Fermi sheets at 295 K, with their orbits in a magnetic field, in our DFT code (6 atoms): 52 s on 16 vCPUs (Intel Xeon).", "HSE06 Fermi sheets at 295 K, with their orbits in a magnetic field, in our DFT code, in which at least one calculation stopped for want of memory: 122 s on 16 vCPUs (Intel Xeon).", "HSE06 Fermi sheets at 295 K, with their orbits in a magnetic field, in our DFT code (6 atoms): 62 s on 16 vCPUs (Intel Xeon).", "r²SCAN with spin–orbit coupling Fermi sheets at 295 K, with their orbits in a magnetic field, in our DFT code, in which at least one calculation stopped for want of memory: 52 s on 16 vCPUs (AMD EPYC).", "r²SCAN with spin–orbit coupling Fermi sheets at 295 K, with their orbits in a magnetic field, in our DFT code (6 atoms): 26 s on 16 vCPUs (AMD EPYC).", "r²SCAN Fermi sheets at 295 K, for the sum over their triangles, in our DFT code (6 atoms): 302 s on 16 vCPUs (Intel Xeon).", "PBEsol Fermi sheets at 295 K, for the sum over their triangles, in our DFT code (6 atoms): 185 s on 16 vCPUs (Intel Xeon).", "LAK Fermi sheets at 295 K, for the sum over their triangles, in our DFT code (6 atoms): 85 s on 16 vCPUs (AMD EPYC).", "HSE06 Fermi sheets at 295 K, for the sum over their triangles, in our DFT code (6 atoms): 164 s on 16 vCPUs (AMD EPYC).", "r²SCAN with spin–orbit coupling Fermi sheets at 295 K, for the sum over their triangles, in our DFT code (6 atoms): 269 s on 16 vCPUs (Intel Xeon)."]}